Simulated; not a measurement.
{"formula": "Hf6ZnAl2", "space_group": "P-62m", "property": "electric field gradients and quadrupole couplings", "method": {"name": "r²SCAN", "program": "dft", "known_error": "In our tests on 74 crystals, 83 quadrupole couplings of various elements lay typically 10% from the measured ones, and within 25% four times in five, though small ones can be far off."}, "notes": ["The gradients are for atoms at rest. Vzz is the tensor's principal value of largest size. A coupling is the size of eQVzz/h, for the isotope's tabulated quadrupole moment Q (Stone, IAEA, INDC(NDS)-0833, 2021). A site's number counts its element's sites in the structure's order.", "Spin–orbit coupling is left out, which can move the gradients at and beside Hf. In our tests it moved some heavy elements' by next to nothing, and Bi's in Bi₂Se₃ by over half."], "caution": "Some of these results are doubtful; see the notes after them.", "structure": {"cell": {"a": 7.844, "c": 3.377}, "sites": [["Hf", "3f", 0.3941, 0, 0], ["Hf", "3g", 0.7308, 0, 0.5], ["Zn", "1a", 0, 0, 0], ["Al", "2d", "1/3", "2/3", 0.5]], "relaxed_in": "r²SCAN", "starting_structure": "a calculated one from the Alexandria database"}, "values": {"sites": {"Hf1": {"Vzz_1e21_V_per_m2": -20.9, "asymmetry": 0.59, "isotope": "177Hf", "quadrupole_coupling_size_MHz": 1703, "highest_NQR_line_MHz": 352}, "Hf2": {"Vzz_1e21_V_per_m2": -9.44, "asymmetry": 0.05, "isotope": "177Hf", "quadrupole_coupling_size_MHz": 769, "highest_NQR_line_MHz": 165}, "Zn": {"Vzz_1e21_V_per_m2": 4.32, "asymmetry": 0.0, "isotope": "67Zn", "quadrupole_coupling_size_MHz": 12.8, "highest_NQR_line_MHz": 3.83}, "Al": {"Vzz_1e21_V_per_m2": 3.37, "asymmetry": 0.0, "Vzz_axis": "along c", "isotope": "27Al", "quadrupole_coupling_size_MHz": 12.0, "highest_NQR_line_MHz": 3.59}}}, "ground_state": {"method": "r²SCAN", "program": "dft", "energy_above_hull_meV_per_atom": 36, "magnetic_order": "none"}, "notes_on_the_results": {"notes": ["By Löwdin's projections, Al's p orbital along the axis of Vzz holds 0.71 electrons, and the two across it 0.93 each on average. These counts move charge from anions to cations, so they compare only between sites with like neighbours, and to about 0.03 electron. In our tests such counts followed large changes of a gradient, but not always those of about 10%.", "At Hf1, Hf2 and Zn, a coarser mesh of k-points may change the gradient by up to a quarter, or by 0.04 × 10²¹ V/m² where it is small."]}, "run_times": {"this_property": ["r²SCAN single point with electric field gradients (9 atoms, 2,904 k-points): 37 s on 16 vCPUs (AMD EPYC).", "r²SCAN single point with electric field gradients (9 atoms, 1,216 k-points): 90 s on 4 vCPUs (Intel Xeon).", "r²SCAN single point (9 atoms, 735 k-points): 39 s on 4 vCPUs (AMD EPYC).", "Together these used 18 vCPU-minutes."]}}